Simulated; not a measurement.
{"compound": "SiH3I", "formula": "H3ISi", "g_per_mol": 158.0, "smiles": "[SiH3]I", "crystal": "The start is a measured structure (Blake et al., 1988, Acta Crystallographica C (39,1983-) 44 1337; COD 2020176). As it's used here, it's in P2_1/c and is made of molecules, with 4 H3ISi in a primitive cell.", "method": "Plane-wave PAW DFT in VASP 6.6.1, at 520 eV, without spin–orbit coupling. rev-vdW-DF2 relaxed the crystal, with its cell and in its starting symmetry unless a mode at Γ proved clearly unstable, and the free molecule. r²SCAN-D4, r²SCAN+rVV10 and, in all but the dearest crystals, PBE0-D4 are single points on those structures. The compound is taken to stay this crystal and to evaporate whole: melting, other crystal forms, the loss of a ligand and decomposition weren't calculated, so a value doesn't show that it can be sublimed. Each molecule is in a cube that keeps it over 9 Å from its images, with a dipole correction. The crystal's k-mesh is 4×2×2 for its energies, in a primitive cell of 4.5×8.3×10.5 Å. PBE0's exact exchange is cut off at 7 Å in both phases. No larger or smaller molecule was tried in the vapour. Every method shares rev-vdW-DF2's harmonic vibrations. The crystal has no thermal expansion or disorder, which overstates the entropy of sublimation and the pressure. The gas is ideal, with one conformer and any mirror image. Above its melting point the real pressure is the liquid's, which is lower. The vibrations come from finite differences, of 0.015 Å in the gas and 0.015 Å in the crystal, in a cell of 80 atoms at one k-point, with Phonopy and no dipole–dipole correction. Imaginary modes count as real, and none as under 8 cm⁻¹.", "known_errors": ["In a check against measurements, rev-vdW-DF2 met our marks for enthalpies and temperatures, but missed our mark for changes between like compounds. They're mostly halides, carbonyls, cyclopentadienyls and β-diketonates, with no amide or alkoxide. Some vibrations, single points and gases' shapes were redone after its first scores.", "On 69 measured crystals the enthalpy's mean error was 13% in rev-vdW-DF2, 13% in r²SCAN-D4, 19% in r²SCAN+rVV10 and 11% in PBE0-D4, with biases of +8%, +3%, +17% and +3%. Part of that is the measurements', as two of one compound differ by 13% on average, in the 39 that have several. In rev-vdW-DF2 the change between 92 like pairs was off by 14 kJ/mol (81% of its mean size), with the right sign in 40 of the 53 changes of 10 kJ/mol or more.", "On 29, the kelvins at which a measured pressure is reached were off by 8%, 12%, 8% and 12%, in that order of methods, and the pressures by a mean 1.0, 1.6, 1.0 and 1.7 powers of ten. For the 16 metal-organics, hypothetical packings included, log10 of the calculated pressure over the measured one averaged +1.2, +1.9, +0.1 and +2.4, and 9 M(acac)3's entropies of sublimation were 12 to 20% too high, which r²SCAN+rVV10's high enthalpies offset.", "Hypothetical packings were off by 24% in 25 enthalpies and 15% in 6 temperatures, in rev-vdW-DF2. The worst temperature, ZrBr4's, was off by -44%.", "A second DFT program, our DFT code, repeated 44 early crystals' static energies on the same structures. It differed by a mean 1.5% in r²SCAN+rVV10, but was always lower in rev-vdW-DF2: by 4 to 7% for compounds with carbon, and by up to 18% for halides.", "In small crystals, 680 eV (six tested) or finer grids (five) moved the static energies by 0.6% at most. Another 3 Å on the least vacuum and the mesh's least repeat (eleven) moved them by up to 0.3%, or 2% in SbI3. A larger cell for the vibrations moved six crystals' entropies by up to 1.6%, and their lowest optical modes by up to 7%, but in 39 whose first cell had forces of over 0.04 eV/Å it moved the entropy by up to 6%, and in 17 of those a low mode by 10 to 58%. ", "For a random 30 early molecules of over 35 atoms, a longer search of the gas's shapes, from another seed, gained at most 0.6 kJ/mol (0.3% of the static energy). "], "spin": {"net_unpaired_electrons": "0", "about": "No other spin of the crystal's own molecule was calculated."}, "sublimation": [{"change": "SiH3I, crystal → SiH3I, gas", "static_energy_kJ_per_mol": {"rev-vdW-DF2": 48.3, "r²SCAN-D4": 38.7, "r²SCAN+rVV10": 44.4, "PBE0-D4": 49.7, "range": "11.0 kJ/mol, 24% of their mean size"}, "enthalpy_at_298_K_kJ_per_mol": {"rev-vdW-DF2": 43.6, "r²SCAN-D4": 34.0, "r²SCAN+rVV10": 39.7, "PBE0-D4": 45.0, "range": "11.0 kJ/mol, 27% of their mean size"}, "entropy_at_298_K_and_1_bar_J_per_mol_K": 149, "zero_point_change_kJ_per_mol": -2.1}], "vapour_pressure_over_the_crystal": {"°C": [-100, -50, 0, 25], "log10_Pa": {"rev-vdW-DF2": [-0.5, 2.5, 4.4, 5.1], "r²SCAN-D4": [2.4, 4.8, 6.3, 6.8], "r²SCAN+rVV10": [0.7, 3.5, 5.2, 5.8], "PBE0-D4": [-0.9, 2.2, 4.2, 4.9], "range": [3.3, 2.6, 2.1, 1.9]}, "K_at_which_it_is_133_Pa_(1_Torr)": {"rev-vdW-DF2": 215, "r²SCAN-D4": 169, "r²SCAN+rVV10": 196, "PBE0-D4": 221, "range": "52 K, 26% of their mean size"}}, "parts_of_the_first_static_energy_kJ_per_mol": {"parting_the_rigid_molecules_in_rev-vdW-DF2": 49.9, "their_relaxing_in_the_gas_in_rev-vdW-DF2": -1.7, "the_D4_term_of_r²SCAN-D4": 19.9, "the_D4_term_of_PBE0-D4": 46.5}, "in_rev-vdW-DF2": {"mean_bonds_Å": {"measured": {"Si–I": 2.453}, "relaxed_crystal": {"Si–I": 2.498}, "gas": {"Si–I": 2.46}}, "crystal": {"density_g_per_cm3": 2.748, "short_contacts_between_molecules_Å": {"I···Si": 3.72, "I···H": 3.06, "Si···Si": 4.24}, "lowest_optical_modes_at_Γ_cm-1": "27 28 33 38 39 40 42 47 57 75 79 89", "space_group": "P2_1/c", "hall_symbol": "-P 2ybc", "cell_Å_and_degrees": [4.5, 8.287, 10.491, 90.0, 102.523, 90.0], "fractional_sites": "I 0.1347 0.7301 0.0568; Si 0.4427 0.9295 0.2089; H 0.5892 0.0389 0.1283; H 0.6688 0.8329 0.3029; H 0.2234 0.0153 0.2725"}, "gas": {"SiH3I": {"search": "The learned potential OrbMol-v2 relaxed 8 shaken starts, with any groups turned, and no other isomer tried. DFT relaxed the shape that it has in the crystal's start, and the potential's lowest. They ended within 0.3 kJ/mol.", "dipole_D": 1.12, "symmetry_within_0.3_Å": {"symmetry_number": 3}, "lowest_modes_cm-1": "346 568 568 877 917 917 2170 2189 2189", "structure_Å": "I -0.278 -0.338 -0.228; Si 1.107 1.347 0.910; H 2.052 0.644 1.818; H 0.211 2.247 1.685; H 1.853 2.118 -0.122"}}}, "run_times": ["r²SCAN single point on a molecule, to choose its spin, in VASP (5 atoms): 27 s on 16 vCPUs (AMD EPYC).", "rev-vdW-DF2 relaxation of a crystal and its cell in VASP (20 atoms): 141 s on 16 vCPUs (Intel Xeon).", "rev-vdW-DF2 force constants of a crystal by finite differences in VASP (80 atoms): 762 s on 16 vCPUs (Intel Xeon).", "phonons and free energies from the force constants, in Phonopy (20 atoms): 2 s on 4 vCPUs (AMD EPYC).", "single points on a crystal, up to r²SCAN+rVV10, in VASP (20 atoms): 74 s on 16 vCPUs (AMD EPYC).", "single points on a crystal, up to PBE0, in VASP (20 atoms): 125 s on 16 vCPUs (AMD EPYC).", "rev-vdW-DF2 single point on a molecule in its crystal's shape, in VASP (5 atoms): 47 s on 16 vCPUs (AMD EPYC).", "a search of a molecule's shapes, with the learned potential OrbMol-v2 (5 atoms): 14 s on 8 vCPUs (AMD EPYC).", "rev-vdW-DF2 relaxation of a molecule in VASP, 2 runs (5 atoms): 92 to 101 s each on 16 vCPUs (Intel Xeon).", "rev-vdW-DF2 force constants of a molecule by finite differences in VASP (5 atoms): 396 s on 16 vCPUs (AMD EPYC).", "single points on a molecule, up to r²SCAN+rVV10, in VASP (5 atoms): 177 s on 16 vCPUs (AMD EPYC).", "single points on a molecule, up to PBE0, in VASP (5 atoms): 99 s on 16 vCPUs (AMD EPYC)."]}